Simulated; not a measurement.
{"formula": "Zr3Rh2PtZn3", "space_group": "P-62m", "property": "Bader charges", "method": {"name": "r²SCAN, with Bader's analysis of the density", "program": "our DFT code", "known_error": "In our tests on over 100 crystals, our DFT code's and VASP's mean charges of an element differed by 0.01 e in the median, and by about 0.3 e at most, in perchlorates, where our DFT code's match a calculation with all the electrons."}, "notes": ["A Bader charge is not an oxidation state: in a salt it's usually smaller, and in an alloy it also counts how the atoms share the space.", "Our own script averages the atoms' charges, and gives any maximum of the density on a bond between two like atoms of a non-metal or metalloid to those atoms.", "Electrons between the atoms, as in an electride, count as an atom's unless the density has a maximum there.", "The values leave out spin–orbit coupling."], "structure": {"cell": {"a": 7.123, "c": 3.474}, "sites": [["Zr", "3f", 0.4033, 0, 0], ["Rh", "2d", "1/3", "2/3", 0.5], ["Pt", "1a", 0, 0, 0], ["Zn", "3g", 0.7334, 0, 0.5]], "relaxed_in": "r²SCAN", "starting_structure": "a calculated one from the Open Quantum Materials Database"}, "values": {"mean_charges_e": {"Zr": 1.64, "Rh": -1.67, "Pt": -1.45, "Zn": -0.04}, "mean_basin_volumes_Å3": {"Zr": 14.1, "Rh": 22.3, "Pt": 22.5, "Zn": 14.5}}, "ground_state": {"method": "r²SCAN", "program": "our DFT code", "energy_above_hull_meV_per_atom": 44, "magnetic_order": "none"}, "run_times": {"this_property": ["Our DFT code, r²SCAN single point with Bader charges (9 atoms, 686 k-points): 38 s on 4 vCPUs (AMD EPYC)."]}}